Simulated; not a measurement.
{"formula": "Ca2ZnN2", "space_group": "I4/mmm", "property": "point defect", "of": {"defect": "Zn on N's site"}, "method": {"name": "HSE06 supercell at one k-point, with the atoms held where r²SCAN left them after a search in PBEsol, and corrected for its size", "program": "VASP 6.6.1, with our DFT code for the band gap and the permittivities, and pydefect 0.10.1 for the correction", "known_error": "This sort of defect wasn't checked systematically, but donors' levels deeper than 0.1 eV were 0.3 eV from measured ones on average, and anion vacancies' 0.5 eV."}, "notes": ["Charges from +3 to −3 were calculated, in a supercell of 60 atoms whose images lie 10.1 Å apart. There, at one mean-value k-point, away from Γ, VASP relaxed 21 defect structures with PBEsol, and then, with r²SCAN, the best at each charge that the defect held. A relaxation stops, often at its first step in the second functional, once it is predicted to gain under 4 meV more in the first or 8 meV in the second, and that gain is counted. One that runs out of steps may have up to 50 meV left. The size correction (after Kumagai and Oba) uses a static permittivity of 14.0 to 14.1 by axis."], "caution": "Some of these results are doubtful; see the notes after them.", "values": {"host_band_gap_eV": 1.65, "stable_charges": [3, 1, 0], "further_charges_may_be_stable": true, "transition_levels": [{"charges": "+3/+1", "above_valence_band_eV": 0.57, "below_conduction_band_eV": 1.08}, {"charges": "+1/0", "above_valence_band_eV": 1.2, "below_conduction_band_eV": 0.45}]}, "structure": {"cell": {"a": 3.571, "c": 12.503}, "sites": [["Ca", "4e", 0, 0, 0.3369], ["Zn", "2a", 0, 0, 0], ["N", "4e", 0, 0, 0.1456]], "relaxed_in": "r²SCAN", "starting_structure": "a measured one from the Crystallography Open Database"}, "ground_state": {"method": "r²SCAN", "program": "our DFT code", "energy_above_hull_meV_per_atom": 0, "magnetic_order": "none"}, "notes_on_the_results": {"notes": ["VASP then ran HSE06 on five of the defect's structures and on the perfect cell, with the atoms held. Those are the states that were stable in r²SCAN or might become so, and the hybrid hasn't tested any other charge. The valence-band top is the perfect cell's highest level, moved by r²SCAN's step from its k-point to the true top, and the gap of 1.6 eV is HSE06's by our DFT code.", "A carrier is widely spread in the hybrid. In so small a cell its exchange with itself and the size correction then make its level too deep, so that isn't settled.", "A charge of −1 isn't counted, since its last carriers are probably the band's own, which only so small a cell holds near the defect.", "As the Fermi level rises through the gap, the defect's charge seems to go from +3 to +1, then 0, then −1. (+3/+1) lies 0.57 eV above the valence-band top and 1.08 eV below the conduction-band bottom. It takes more than one electron at once (negative U), and there the charge +2 lies 0.38 eV higher. (+1/0) lies 1.20 eV above the valence-band top and 0.45 eV below the conduction-band bottom. (0/−1) isn't settled, and came out 1.42 eV above the valence-band top and 0.23 eV below the conduction-band bottom.", "Counting from the valence-band top, the study from r²SCAN's energies, in the same gap, has (+3/+1) at 0.44 eV; (+1/0) at 1.19 eV.", "At a charge of −1, with two unpaired electrons and 49% of the atoms' spin on two Zn and five N, it has 1 Zn at 2.20 Å and 5 Ca at 2.71 to 2.79 Å, where N had 1 Zn at 1.82 Å and 5 Ca at 2.39 to 2.53 Å. At a charge of 0, with one unpaired electron and 51% of the atoms' spin on two Zn, three N and two Ca, it has 1 Zn at 2.23 Å and 5 Ca at 2.72 to 2.75 Å, where N had 1 Zn at 1.82 Å and 5 Ca at 2.39 to 2.53 Å. At a charge of +1, it has 1 Zn at 2.27 Å and 5 Ca at 2.69 to 2.75 Å, where N had 1 Zn at 1.82 Å and 5 Ca at 2.39 to 2.53 Å. At a charge of +3, it has 3 N at 1.98 to 2.02 Å and 3 Ca at 2.57 Å, where N had 1 Zn at 1.82 Å and 5 Ca at 2.39 to 2.53 Å (of which 2 Ca are now 4.23 to 4.29 Å away and 1 Zn is now 3.55 Å away), and lies 2.3 Å off the site.", "At a charge of −1 a carrier has a wide orbital, which in so small a cell gains up to 0.14 eV too much by exchange with itself, so it may be bound that much less.", "No charge more positive than +3 was calculated, though it may reach one, so a level may be missing. Each charge's spin was chosen at a k-point that splits degenerate levels, and in PBEsol unless another came close there, so a higher one may be the true one. At a charge of +3 it has moved so far that it is really an interstitial beside a vacancy. Only the nearest neighbours are listed, so longer bonds may be left out.", "The remaining notes are on the crystal's structure and ground state.", "At its size, the gap in r²SCAN is typically 20 to 40% too narrow, by our tests, and can be under half the real one."]}, "run_times": {"this_property": ["Our DFT code, r²SCAN single point (5 atoms, 147 k-points): 5 s on 4 vCPUs (AMD EPYC).", "Our DFT code, HSE06 single point with band energies (5 atoms, 243 k-points, bands at 4 k-points): 34 s on 16 vCPUs (AMD EPYC).", "Our DFT code, r²SCAN single point with band energies (5 atoms, 243 k-points, bands at 4 k-points): 5 s on 4 vCPUs (AMD EPYC).", "Our DFT code, r²SCAN DFPT Γ-point phonons, permittivity and Born charges with their ground state (5 atoms, 288 k-points, further k-points of its own for the field's response): 30 s on 4 vCPUs (Intel Xeon 6975P-C).", "pydefect, finite-size charge corrections, 27 runs: 2 to 3 s each on 4 vCPUs, summing to 64 s.", "Its runs, timed or not, include those on the perfect crystal, and the semilocal search for the defect's structures."]}}